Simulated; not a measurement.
{"formula": "AgSO3F", "space_group": "P2_1", "property": "point defect", "of": {"defect": "C on O's site", "site_is_one_of": [["O", "2a", 0.0593, 0.2676, 0.7523], ["O", "2a", 0.2156, 0.6151, 0.8896], ["O", "2a", 0.2201, 0.9144, 0.8791], ["O", "2a", 0.2632, 0.4164, 0.5261], ["O", "2a", 0.4067, 0.2599, 0.1705], ["O", "2a", 0.488, 0.7646, 0.2457]]}, "method": {"name": "HSE06 supercell at one k-point, with the atoms held where r²SCAN left them after a search in PBEsol, and corrected for its size", "program": "VASP 6.6.1, with our DFT code for the band gap and the permittivities, and pydefect 0.10.1 for the correction", "known_error": "Only two deep acceptors' levels were checked, which were 0.06 and 0.13 eV deeper than measured."}, "notes": ["Each charge's spin was chosen at a k-point that splits degenerate levels, and in PBEsol unless another came close there, so a higher one may be the true one. Only the nearest neighbours are listed, so longer bonds may be left out.", "The remaining notes are on the crystal's structure and ground state.", "r²SCAN puts Cu's and Ag's filled d levels too high, so such a compound's gap is typically 0.8 to 1.5 eV too narrow, and can close."], "caution": "Some of these results are doubtful; see the notes after them.", "values": {"host_band_gap_eV": 4.39, "stable_charges": [1, 0, -1, -2], "transition_levels": [{"charges": "+1/0", "above_valence_band_eV": 0.65, "below_conduction_band_eV": 3.74}, {"charges": "0/-1", "above_valence_band_eV": 2.62, "below_conduction_band_eV": 1.77}, {"charges": "-1/-2", "above_valence_band_eV": 3.84, "below_conduction_band_eV": 0.56}]}, "structure": {"cell": {"a": 5.402, "b": 8.205, "c": 7.57, "beta": 94.94}, "sites": [["Ag", "2a", 0.2074, 0, 0.1942], ["Ag", "2a", 0.2076, 0.5253, 0.2227], ["S", "2a", 0.2742, 0.2844, 0.6511], ["S", "2a", 0.3231, 0.7619, 0.8228], ["O", "2a", 0.0593, 0.2676, 0.7523], ["O", "2a", 0.2156, 0.6151, 0.8896], ["O", "2a", 0.2201, 0.9144, 0.8791], ["O", "2a", 0.2632, 0.4164, 0.5261], ["O", "2a", 0.4067, 0.2599, 0.1705], ["O", "2a", 0.488, 0.7646, 0.2457], ["F", "2a", 0.2396, 0.7582, 0.6177], ["F", "2a", 0.2587, 0.1233, 0.5315]], "relaxed_in": "r²SCAN", "starting_structure": "a calculated one from the Materials Project"}, "ground_state": {"method": "r²SCAN", "program": "our DFT code", "energy_above_hull_meV_per_atom": 0, "magnetic_order": "none"}, "notes_on_the_results": {"notes": ["Charges from +2 to −2 were calculated, in a supercell of 72 atoms whose images lie 9.7 Å apart. There, at one mean-value k-point, away from Γ, VASP relaxed 20 defect structures with PBEsol, and then, with r²SCAN, the best at each charge that the defect held. A relaxation stops, often at its first step in the second functional, once it is predicted to gain under 4 meV more in the first or 8 meV in the second, and that gain is counted. One that runs out of steps may have up to 50 meV left. The size correction (after Kumagai and Oba) uses a static permittivity of 5.6 to 6.3 by axis. Of the six sites that O has, only three were calculated.", "VASP then ran HSE06 on five of the defect's structures and on the perfect cell, with the atoms held. Those are the states that were stable in r²SCAN or might become so, and the hybrid hasn't tested any other charge. The valence-band top is the perfect cell's highest level, moved by r²SCAN's step from its k-point to the true top, and the gap of 4.4 eV is HSE06's by our DFT code.", "As the Fermi level rises through the gap, the defect's charge goes from +1 to 0, then −1, then −2. (+1/0) lies 0.65 eV above the valence-band top and 3.74 eV below the conduction-band bottom. (0/−1) lies 2.62 eV above the valence-band top and 1.77 eV below the conduction-band bottom. (−1/−2) lies 3.84 eV above the valence-band top and 0.56 eV below the conduction-band bottom.", "Counting from the valence-band top, the study from r²SCAN's energies, in the same gap, has (+1/0) at 0.97 eV; (0/−1) at 2.56 eV; (−1/−2) at 3.61 eV.", "At a charge of −2, it has 1 S at 1.54 Å and 2 Ag at 2.07 to 2.10 Å, where O had 1 S at 1.45 Å, and lies 0.4 Å off the site, and one O atom has moved 1.1 Å off its site. At a charge of −1, with one unpaired electron and 65% of the atoms' spin on one C, it has 1 S at 1.60 Å and 2 Ag at 2.07 to 2.10 Å, where O had 1 S at 1.45 Å, and one Ag atom has moved 0.9 Å off its site. At a charge of 0, with two unpaired electrons and 54% of the atoms' spin on one C, it has 1 S at 1.67 Å and 2 Ag at 2.12 Å, where O had 1 S at 1.45 Å. At a charge of +1, with one unpaired electron and 68% of the atoms' spin on one C, it has 1 S at 1.73 Å and 2 Ag at 2.08 Å, where O had 1 S at 1.45 Å, and lies 0.4 Å off the site, and 2 O atoms have moved 0.8 Å off their sites.", "At a charge of +1, HSE06 leaves a force of 1.1 eV/Å, net of any in the perfect cell, on an atom, so that state might gain up to some tenths of an eV by relaxing.", "It didn't settle on every site, so a lower one may have been missed.", "In the study in r²SCAN, the last hole at a charge of +1 is bound hardly more deeply, if at all, than one that traps itself in the perfect crystal, which gains 1.04 eV with its self-interaction avoided. So it may belong or pass to the host, and that charge may not be stable. HSE06 often makes so wide a gap too narrow, by a few tenths of an eV or, in the widest, by over 2 eV, so levels may lie further from one edge or both than is given, and one just inside the true gap may be missed."]}, "run_times": {"this_property": ["Our DFT code, r²SCAN single point (24 atoms, 36 k-points): 24 s on 4 vCPUs (Intel Xeon 6975P-C).", "Our DFT code, HSE06 single point with band energies (24 atoms, 36 k-points, bands at 1 k-point): 2.5 min on 16 vCPUs (AMD EPYC).", "Our DFT code, r²SCAN single point with band energies (24 atoms, 60 k-points, bands at 4 k-points): 18 s on 4 vCPUs (AMD EPYC 9R45).", "Our DFT code, r²SCAN DFPT Γ-point phonons, permittivity and Born charges with their ground state (24 atoms, 36 k-points, further k-points of its own for the field's response): 7 s on one H100 GPU.", "pydefect, finite-size charge corrections, 24 runs: 2 to 3 s each on 4 vCPUs, summing to 61 s.", "Its runs, timed or not, include those on the perfect crystal, and the semilocal search for the defect's structures."]}}